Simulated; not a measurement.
{"fragment": "MoO2Br", "formula": "MoO2Br", "face": "Mo(321)", "about": "Part of a network of reactions for the thermal atomic layer deposition of Mo on itself. The slab was cut from the crystal at rev-vdW-DF2's lattice (a = 3.149 Å), and is 8.2 Å thick, with its lowest 45% of atoms held. It has narrow (110) terraces, between close-packed steps. In rev-vdW-DF2's tests of this slab with Cl, CO and an adatom, a finer k-mesh than the energies' moved an energy of adsorption by up to 0.02 eV (0.9%), a wider cell (where the site was the same) by 0.010 eV (0.5%), and more held layers by 0.007 eV (0.4%), where the percentages are of those energies' mean size.", "method": "Plane-wave PAW DFT. rev-vdW-DF2 made the structures and vibrations, from starts that learned potentials proposed, and r²SCAN+rVV10, optB88-vdW and RPBE are single points on those structures. optB88-vdW is close kin to rev-vdW-DF2, so their agreement shows little, and RPBE has no dispersion, so it binds large fragments too weakly. A star marks what is adsorbed. Each fragment is alone in its cell on a clean face, where a film that grows is crowded and rough. Energies are electronic, with no zero-point energy unless they say so. The slab is Mo66, with its lowest 30 atoms held, in a cell of 1.11 nm² by 22.5 Å, with a dipole correction. Its k-mesh is 2×2 shifted for structures and 3×3 for energies, which are extrapolated from a Gaussian smearing of 0.2 eV. Each energy had a search for lower electronic states. rev-vdW-DF2's also tested for a magnet, and the other methods have spin only where it found one. Free molecules and solids were relaxed in rev-vdW-DF2 too, in cells and meshes of their own, and each method has one cutoff for them and the slab. Atoms count as bonded within 1.22 times the sum of their covalent radii plus 0.1 Å, and hollows of different stacking aren't told apart. Wavenumbers are with the slab held still, so by the reduced mass the stretch of a bond to one of its atoms is too low, by up to about half where that atom is much the lighter.", "search": "The learned potential PET-MAD relaxed 112 starts, which were made by docking it at random sites. It then tried 64 changes to the lowest. Another learned potential relaxed 144 more starts. DFT relaxed 4 of the proposed structures.", "known_errors": ["Against 9 binding energies of H, O and small molecules on Ru, Rh and Ir, derived from measurements, the mean absolute error was 0.33 eV (29% of the mean size) in rev-vdW-DF2, 0.49 (43%) in r²SCAN+rVV10, 0.33 (29%) in optB88-vdW and 0.29 (25%) in RPBE. In rev-vdW-DF2, all of them were too strong. RPBE's error is mostly that of NH₃ and two alkanes, which it binds too weakly or not at all. In rev-vdW-DF2, 7 differences between them of over 0.2 eV (0.61 on average) were 25% off, and 100% had the right sign. So rev-vdW-DF2 missed our pass mark (0.2 eV and 25%, with differences under 50% off and 85% right in sign). Trends between faces are barely tested. No measured case had a halogen, a precursor or a large ligand, or was on Mo or a compound.", "In all 26 whole reactions that were checked against tabulated enthalpies (of metal halides, carbonyls and RuO₄), all four methods put the way from the gaseous precursor to the film too far uphill, by a mean 1.6 to 1.9 eV a molecule (47% to 57% of the mean size). Their spread doesn't show this error, and how it's shared among the steps is unknown.", "A random 75 early fragments were searched again, about three times as hard and from another seed. In rev-vdW-DF2 that found a state over 0.1 eV lower (3% of a mean formation energy) in 6 of them, by at most 0.8 eV. The larger ones among them had had about 50 to 65 starts on PET-MAD, where later ones have 112."], "first_starts_that_became_something_else_on_PET-MAD": {"MoO2* + Br*": 29, "MoOBr* + O*": 6, "MoBr* + 2 O*": 1}, "adsorption_energy_eV": {"reaction": "MoO2Br(g) → MoO2Br*", "unpaired_electrons_in_the_gas": 1, "rev-vdW-DF2": -6.86, "r²SCAN+rVV10": -7.29, "optB88-vdW": -6.76, "RPBE": -5.0, "range": "2.29 eV, 35% of their mean size (0.53 eV without RPBE)", "signs": "agree"}, "formation_energy_eV": {"reaction": "Mo(solid) + HBr(g) + 2 H2O(g) → MoO2Br* + 2.5 H2(g)", "rev-vdW-DF2": -5.14, "r²SCAN+rVV10": -5.42, "optB88-vdW": -5.36, "RPBE": -3.77, "range": "1.65 eV, 34% of their mean size (0.28 eV without RPBE)", "signs": "agree"}, "desorption": {"about": "Whole, by detailed balance with an ideal gas, assuming that every collision sticks with no barrier, on 15 sites a nm². It may react sooner. The adsorbate's atoms vibrate harmonically on a rigid slab, with imaginary modes and those under 50 cm⁻¹ raised to that, which understates the entropy of what is loosely bound.", "°C": [200, 300, 400], "rev-vdW-DF2_zero_point_change_on_adsorbing_eV": 0.02, "free_energy_of_adsorption_at_10_Pa_eV": {"rev-vdW-DF2": [-5.35, -5.05, -4.75], "r²SCAN+rVV10": [-5.79, -5.49, -5.19], "optB88-vdW": [-5.26, -4.95, -4.65], "RPBE": [-3.5, -3.2, -2.9]}, "log10_rate_constant_per_s": {"rev-vdW-DF2": [-53.3, -40.7, -31.9], "r²SCAN+rVV10": [-57.9, -44.6, -35.2], "optB88-vdW": [-52.3, -39.9, -31.2], "RPBE": [-33.6, -24.4, -18.0], "range": [24.3, 20.2, 17.2], "range_without_RPBE": [5.6, 4.7, 4.0]}}, "in_rev-vdW-DF2": {"bonded": "Mo to 6 Mo; Br to 1 Mo; O to 3 Mo; O to 2 Mo", "bonds_to_the_slab_Å": {"Mo1–Mo(s)": [2.49, 2.65, 2.74, 2.84, 3.1, 3.21], "Br2–Mo(s)": [2.68], "O3–Mo(s)": [2.06, 2.19, 2.19], "O4–Mo(s)": [1.99, 2.13]}, "own_bonds_Å": {"Mo1–Br2": 2.64, "Mo1–O3": 2.07, "Mo1–O4": 2.05}, "bader_charge_e": -1.9, "bader_charges_e": {"Mo1": 0.83, "Br2": -0.52, "O3": -1.13, "O4": -1.08}, "work_function_eV": {"clean": 4.45, "with_it": 4.62}, "d_band_centre_of_the_bonded_atoms_when_clean_eV": -0.2, "largest_move_of_a_slab_atom_Å": 0.19, "wavenumbers_cm-1": "42 77 114 148 162 207 283 317 400 419 473 498", "poses_and_their_eV_above_it_on_the_structures_mesh": [["Mo to 6 Mo; Br to 1 Mo; O to 3 Mo; O to 2 Mo", 0.0], ["Mo to 6 Mo; Br to 3 Mo; O to 3 Mo; O to 2 Mo", 0.09], ["Mo to 5 Mo; Br to 2 Mo; O to 3 Mo; O to 2 Mo", 0.33]], "structure_Å": "Mo1 0.00 0.00 0.75; Br2 -0.58 2.26 1.99; O3 1.93 -0.63 0.34; O4 -1.72 -0.84 1.47; Mo(s) -1.03 0.39 -1.48; Mo(s) 1.00 -1.54 -1.42; Mo(s) -0.08 2.79 -0.59; Mo(s) 2.01 1.12 -0.73; Mo(s) -1.08 -2.32 0.08; Mo(s) -3.13 -0.38 0.13; Mo(s) 3.87 -0.93 -0.64"}, "doubts": ["Some of these results are doubtful; see the notes after them."], "notes_on_the_results": {"doubts": ["In DFT 1 of its 4 starts didn't stay whole, and the lowest of those became MoO2* + Br*, so this minimum may be a high and short-lived one, whose energy is no guide to how strongly the face binds it."]}, "run_times": ["a search for a fragment's poses with the learned potential PET-MAD (70 atoms): 369 s on 16 vCPUs (AMD EPYC).", "relaxations with a learned potential, and not DFT (70 atoms): 12 s on one shared H100.", "rev-vdW-DF2 relaxation of a slab, 5 runs (66 to 70 atoms): 29 to 142 s each on 16 vCPUs (AMD EPYC, Intel Xeon).", "rev-vdW-DF2 single point on a slab, with a search for lower electronic states, 4 runs (66 to 70 atoms): 15 to 318 s each on 16 vCPUs (AMD EPYC).", "r²SCAN+rVV10 single point on a slab, with a search for lower electronic states, 2 runs (66 to 70 atoms): 109 to 588 s each on 16 vCPUs (AMD EPYC, Intel Xeon).", "optB88-vdW single point on a slab, with a search for lower electronic states, 2 runs (66 to 70 atoms): 31 to 138 s each on 16 vCPUs (AMD EPYC, Intel Xeon).", "RPBE single point on a slab, with a search for lower electronic states, 2 runs (66 to 70 atoms): 29 to 47 s each on 16 vCPUs (AMD EPYC).", "rev-vdW-DF2 force constants of an adsorbate by finite differences in the DFT code (70 atoms): 291 s on 16 vCPUs (AMD EPYC)."]}